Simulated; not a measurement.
{"formula": "Ca3GaO", "space_group": "Pm-3m", "property": "surface energy and work function", "of": {"face": "(2 1 0)", "terminations": ["half a plane of Ca2O, with CaGa at 1.07 Å beneath it as cut", "half a plane of Ca2O, with CaGa at 1.07 Å beneath it as cut"]}, "method": {"name": "r²SCAN on a slab", "program": "dft", "known_error": "In our r²SCAN tests on four faces of Fe and Ni, work functions were 0.25 to 1.0 eV too low, and Fe's mean surface energy matched measurement; other magnets' are untested."}, "notes": ["The slab was started in the crystal's magnetic order, and no other was tried at the face.", "The surface stress is rough: in our test on one face of a metal, it went from 0.8 to 1.9 N/m with the mesh and the thickness.", "The cut leaves half of one plane on each side, and a face that ends in a whole plane can have very different values.", "The cut breaks 19.7 Ca–Ga (3.36 to 3.40 Å) and 5.9 Ca–O (2.35 to 2.41 Å) bonds per nm², for the two new faces together.", "The slab's two sides end in the same planes, but their atoms may lie differently, so its energy and stress are their means, and any pair of numbers has one for each.", "The slab is bare and stoichiometric. A learned potential (PET-OMat) chose its cut and starting positions, from which r²SCAN relaxed it, with its middle held. A reconstruction may have been missed, and no other thickness was tried.", "The remaining notes are on the crystal's structure and ground state.", "r²SCAN can give a metal moments that are too large, or that the real one lacks, and can choose the wrong order."], "caution": "The crystal's structure or ground state is in some doubt; see the notes after the results.", "values": {"mean_surface_energy_J_per_m2": 0.96, "work_function_eV": [2.67, 2.59], "mean_tensile_surface_stress_averaged_over_directions_N_per_m": 0.4, "outer_atoms_move_out_from_slab_middle_A": [{"Ca": {"least": -0.11, "greatest": 0.04}, "O": -0.17}, {"Ca": {"least": -0.18, "greatest": 0.04}, "O": -0.16}]}, "structure": {"cell": {"a": 4.772}, "sites": [["Ca", "3c", 0, 0.5, 0.5], ["Ga", "1a", 0, 0, 0], ["O", "1b", 0.5, 0.5, 0.5]], "relaxed_in": "r²SCAN", "starting_structure": "a calculated one, made by putting other elements into a structure from the Materials Project or the Crystallography Open Database and relaxing it with the learned potential PET-OMat", "slab": {"atoms": 60, "thickness_A": 12.8, "surface_cell": {"a": 4.81, "b": 21.1, "gamma": 90.0}}}, "ground_state": {"method": "r²SCAN", "program": "dft", "energy_above_hull_meV_per_atom": 14, "magnetic_order": "antiferromagnetic"}, "notes_on_the_results": {"notes": ["Another cut of this face gives 0.95 J/m², as the mean of its two sides.", "The remaining notes are on the crystal's structure and ground state.", "In its magnetic order, a distortion strains the crystal by up to 1.7%, which is averaged out in the structure that is given."]}, "run_times": {"this_property": ["The learned potential PET-OMat, first guess at the structure, which DFT may not use (20 atoms): 8 s on 4 vCPUs (Intel Xeon).", "The learned potential PET-OMat, screening and relaxations of candidate slabs, 4 runs: from 39 s (at most 96 atoms, 1 face) to 88 s (at most 96 atoms, 5 faces) on 16 vCPUs, summing to 4.5 min.", "r²SCAN relaxation in a fixed cell, 5 runs (spin-polarised, cell with vacuum): from 73 s (20 atoms, 64 k-points, 5 steps) to 25 min (60 atoms, 16 k-points, 5 steps) on 16 vCPUs, summing to 48 min.", "r²SCAN single point, 8 runs (spin-polarised): from 44 s (20 atoms, 576 k-points) to 15 min (60 atoms, 36 k-points, cell with vacuum) on 16 vCPUs, summing to 42 min.", "Together these used 25 vCPU-hours.", "These runs were for 5 cuts of its faces together."]}}